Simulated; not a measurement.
{"formula": "Ba2GeSe4", "space_group": "P2_1/m", "property": "surface energy and band edges", "of": {"face": "(0 1 0)", "termination": "Se, with Ba2GeSe2 at 1.84 Å beneath it as cut"}, "method": {"name": "r²SCAN+rVV10 on a slab, with HSE06 for the band edges that are marked so", "program": "dft", "known_error": "In our tests on ten faces, ionisation energies were on average 0.4 eV off in HSE06 and 0.8 in r²SCAN, and up to 1.1 and 1.7 too low (MgO), and seven faces' affinities 0.3 and 0.4 eV off on average, and up to 0.9 and 1.2; the surface energy is untested."}, "notes": ["The cut isn't flat, but goes round some atoms.", "The cut breaks 13.2 Ba–Se (3.31 to 3.69 Å) bonds per nm², for the two new faces together.", "The slab is bare and stoichiometric. A learned potential (PET-OMat) chose its cut and starting positions, from which r²SCAN+rVV10 relaxed it, with its middle held. A reconstruction may have been missed.", "The remaining notes are on the crystal's structure and ground state.", "The gap in r²SCAN+rVV10 is typically 20 to 30% too narrow, by our tests."], "structure": {"cell": {"a": 7.001, "b": 7.081, "c": 9.173, "beta": 109.15}, "sites": [["Ba", "2e", 0.2135, 0.25, 0.0463], ["Ba", "2e", 0.2852, 0.25, 0.577], ["Ge", "2e", 0.7934, 0.25, 0.2111], ["Se", "2e", 0.5866, 0.25, 0.3681], ["Se", "2e", 0.6311, 0.25, 0.9409], ["Se", "4f", 0.0114, 0.5097, 0.2735]], "relaxed_in": "r²SCAN+rVV10", "starting_structure": "a measured one from the Crystallography Open Database", "slab": {"atoms": 42, "thickness_A": 21.2, "surface_cell": {"a": 7.0, "b": 9.17, "gamma": 70.8}}}, "values": {"surface_energy_J_per_m2": 0.44, "ionisation_energy_eV": 5.59, "electron_affinity_eV": 3.77, "ionisation_energy_hse06_eV": 5.86, "electron_affinity_hse06_eV": 3.51, "gap_at_face_eV": 1.81, "tensile_surface_stress_averaged_over_directions_N_per_m": 0.1, "outer_atoms_move_out_from_slab_middle_A": {"Se": -0.08}}, "ground_state": {"method": "r²SCAN+rVV10", "program": "dft", "energy_above_hull_meV_per_atom": 0, "magnetic_order": "none"}, "run_times": {"this_property": ["The learned potential PET-OMat, first guess at the structure, which DFT may not use (14 atoms): 14 s on 4 vCPUs (AMD EPYC).", "The learned potential PET-OMat, screening and relaxations of candidate slabs, 3 runs (at most 128 atoms): from 39 s (1 face) to 3.6 min (14 faces) on 16 vCPUs, summing to 4.9 min.", "r²SCAN+rVV10 relaxation in a fixed cell, 6 runs (cell with vacuum): from 21 s (28 atoms, 9 k-points, 5 steps) to 34 s (42 atoms, 6 k-points, 6 steps) on 16 vCPUs (AMD EPYC), summing to 2.7 min.", "r²SCAN+rVV10 single point, 7 runs (cell with vacuum): from 13 s (28 atoms, 4 k-points) to 24 s (42 atoms, 9 k-points) on 16 vCPUs (AMD EPYC), summing to 2.0 min.", "r²SCAN+rVV10 single point, 5 runs: from 11 s (14 atoms, 3×3×3 k-mesh) to 29 s (28 atoms, 4 k-points, cell with vacuum) on 4 vCPUs (AMD EPYC), summing to 91 s.", "r²SCAN+rVV10 single point with band energies, 3 runs (42 atoms, 9 k-points, cell with vacuum): from 50 s (bands at 16 k-points) to 54 s (bands at 17 k-points) on 16 vCPUs (AMD EPYC), summing to 2.6 min.", "r²SCAN+rVV10 single point with band energies, 2 runs (14 atoms, bands at 1 k-point): 12 s (3×3×3 k-mesh) and 15 s (24 k-points) on 4 vCPUs (AMD EPYC).", "HSE06 single point (14 atoms, 24 k-points): 19 s on 16 vCPUs (AMD EPYC).", "HSE06 single point, 3 runs (28 atoms, 4 k-points, cell with vacuum): 41 to 53 s each on 16 vCPUs (AMD EPYC), summing to 2.3 min.", "Together these used 4.1 vCPU-hours.", "These runs were for 3 cuts of its faces together."]}}